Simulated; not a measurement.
{"formula": "AgGeIrO6", "space_group": "C2/c", "property": "electronic permittivity and Born charges", "method": {"name": "HSE06 perturbation theory, with the ions held, on the structure from r²SCAN, in its magnetic order", "program": "dft", "known_error": "In our tests of HSE06 on 15 magnetic insulators, beside four in which it gave no value or didn't finish, the electronic permittivity was typically 6% from the measured one, and no crystal's mean error was much over 10%, except in two compounds of Eu, whose values were 20 and 51% too high, but no tested crystal had a moment on a 4d or 5d metal."}, "notes": ["HSE06, or a U, can also open a gap in a crystal that is really a metal, and an insulator's response then doesn't apply to it.", "The indices and the reflectance, at normal incidence, hold well below the gap and above the vibrations, and the polarisability is by Clausius and Mossotti's relation. A single permittivity is a mean over directions, and the single index and the reflectance follow from the mean electronic permittivity. The principal indices are listed lowest first, and the birefringence is their spread.", "Tensors have x along a and y in the plane of a and b, and a Born tensor is that of the atom at its site's listed position, with a row for each direction of the field. An element's sites are numbered in the structure's order.", "The structure's stability wasn't tested in HSE06.", "The remaining notes are on the crystal's structure and ground state.", "Without a U, r²SCAN can turn an insulating oxide or halide with moments into a metal.", "The magnetic orders were compared without spin–orbit coupling, which is strong on Ir, and can change which is lowest.", "r²SCAN can give a metal moments that are too large, or that the real one lacks, and can choose the wrong order."], "caution": "Some of these results are doubtful; see the notes after them.", "values": {"electronic_permittivity": 9.68, "refractive_index": 3.11, "principal_refractive_indices": [3.007, 3.051, 3.267], "birefringence": 0.26, "reflectance_below_the_gap": 0.264, "electronic_polarisability_Å3_per_formula_unit": 18.4, "electronic_permittivity_tensor": [[10.6, 0, 0.36], [0, 9.04, 0], [0.36, 0, 9.41]], "born_charges_e": [{"site": "Ag", "mean": 2.97, "tensor": [[2.97, -1.01, 0.18], [0.31, 1.77, 0.18], [0.48, 0.59, 4.18]]}, {"site": "Ge", "mean": 4.54, "tensor": [[6.21, 0, -0.24], [0, 6.19, 0], [0.63, 0, 1.22]]}, {"site": "Ir", "mean": 6.56, "tensor": [[7.27, 0, 0.27], [0, 6.44, 0], [-1.29, 0, 5.96]]}, {"site": "O1", "mean": -2.37, "tensor": [[-1.7, 0.07, -0.8], [0.27, -3.25, 0.56], [-0.99, 0.6, -2.15]]}, {"site": "O2", "mean": -2.39, "tensor": [[-3.41, 0.35, 1.12], [0.54, -1.62, 0.1], [1.49, 0.21, -2.14]]}, {"site": "O3", "mean": -2.28, "tensor": [[-3.12, 1.5, -0.42], [1.1, -2.33, 0.61], [-0.41, 1.06, -1.38]]}]}, "structure": {"cell": {"a": 5.021, "b": 8.823, "c": 9.35, "beta": 92.13}, "sites": [["Ag", "4a", 0, 0, 0], ["Ge", "4e", 0, 0.3173, 0.25], ["Ir", "4e", 0, 0.6509, 0.25], ["O", "8f", 0.1387, 0.4832, 0.3615], ["O", "8f", 0.1899, 0.1709, 0.3639], ["O", "8f", 0.1967, 0.2014, 0.8591]], "relaxed_in": "r²SCAN", "starting_structure": "a calculated one from the Alexandria database"}, "ground_state": {"method": "r²SCAN", "program": "dft", "energy_above_hull_meV_per_atom": 90, "magnetic_order": "antiferromagnetic"}, "notes_on_the_results": {"notes": ["The crystal has no gap in r²SCAN, and a separate run found one of 0.96 eV in HSE06. That gap is without spin–orbit coupling, which could narrow or close it.", "Where the gap without exact exchange is narrow or closed, as it is here, HSE06's electronic permittivity can be far off.", "The remaining notes are on the crystal's structure and ground state.", "The crystal's relaxation began in space group P-31c with 18 atoms in the primitive cell, and didn't keep that symmetry."]}, "run_times": {"this_property": ["HSE06 single point (36 atoms, 24 k-points, spin-polarised): 2.5 min on 16 vCPUs (Intel Xeon).", "HSE06 DFPT permittivity and Born charges with their ground state (36 atoms, 24 k-points, further k-points of its own for the field's response, spin-polarised): 32 min on 32 vCPUs (Intel Xeon).", "Together these used 18 vCPU-hours."]}}